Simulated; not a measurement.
{"formula": "Ca2FeH6", "space_group": "Fm-3m", "property": "refractive index and optical absorption", "method": {"name": "r²SCAN by independent particles, moved to HSE06's gap, without excitons, local fields, phonons or spin–orbit coupling", "program": "dft"}, "notes": ["The onsets share the error of HSE06's gap. In our tests on eight compounds of Cr, Fe, Co or Ni without moments, HSE06's gap was always wider than the measured one, by 0.5 to 2.3 eV, about as much as it lay above plain r²SCAN's.", "The remaining notes are on the crystal's structure and ground state.", "The gap in r²SCAN is typically 20 to 30% too narrow, by our tests."], "caution": "Some of these results are doubtful; see the notes after them.", "structure": {"cell": {"a": 6.981}, "sites": [["Ca", "8c", 0.25, 0.25, 0.25], ["Fe", "4a", 0, 0, 0], ["H", "24e", 0.2283, 0, 0]], "relaxed_in": "r²SCAN", "starting_structure": "a calculated one from the Materials Project"}, "values": {"refractive_index_at_long_wavelengths": 1.96, "electronic_permittivity": 3.85, "refractive_index_at_589_nm": 2.01, "abbe_number": 33, "onset_of_direct_absorption_at_1_per_μm_eV": 4.4, "onset_above_band_gap_eV": 0.48, "onset_of_direct_absorption_at_10_per_μm_eV": 5.37, "direct_absorption_at_589_nm_per_μm": 0, "efficiency_of_an_ideal_solar_cell_0.5_μm_thick_by_direct_absorption_percent": 0.0}, "ground_state": {"method": "r²SCAN", "program": "dft", "energy_above_hull_meV_per_atom": 0, "magnetic_order": "none"}, "notes_on_the_results": {"notes": ["The shift to HSE06's gap, of 1.87 eV, is probably set by d or f levels. It would then be false for the other transitions, and this spectrum far from the real one.", "Every transition is moved up by 1.87 eV, which makes the least direct gap 3.92 eV, as in HSE06. That is also its band gap, to within 0.02 eV.", "The transition across r²SCAN's least direct gap, at X, is forbidden or nearly so: its Kane energy 2|p|²/m is under 0.01 eV. The first transition at that point whose mean Kane energy is 1 eV or more lies 2.67 eV higher.", "Direct absorption that is under 1 per μm, but can still matter in a thick piece, begins at the least direct gap of 3.92 eV.", "Up to 11 eV, the mean ε₂, smoothed by 0.1 eV, has peaks of 1.7 at 5.5 eV, 10 at 7.9 eV and 6.0 at 9.4 eV.", "If this gap lies between the filled and the empty d levels of Fe, HSE06 may overstate it, since in pyrite it sets such levels over 1 eV farther apart than GW does (Zhang and Jiang, 2021, Front. Chem. 9, 747972). The onsets would then be too high, and the index too low."], "on_the_method": {"known_error": "In our test on pyrite, in which so large a shift was set by d levels, this method put the edge of absorption over 1 eV too high."}}, "run_times": {"this_property": ["HSE06 single point with band energies (9 atoms, 5×5×5 k-mesh, bands at 3 k-points): 7 s on 16 vCPUs (Intel Xeon).", "r²SCAN single point with independent-particle optics (9 atoms, 6×6×6 k-mesh, 58 bands, k·p interpolation between the k-points): 16 s on 4 vCPUs (AMD EPYC).", "r²SCAN single point with independent-particle optics (9 atoms, 6×6×6 k-mesh, 1 k-point for the optics, 28 empty bands): 5 s on 4 vCPUs (AMD EPYC).", "Together these used 3.3 vCPU-minutes."]}}